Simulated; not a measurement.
{"material": "amorphous Si₈₇P₁₃ oxide", "family": "silicate glasses and oxynitrides", "design": {"base": "Si", "second": "P", "second_percent": 13, "third": null, "third_percent": 0, "fourth": null, "fourth_percent": 0, "nitrogen": 0}, "nominal_atomic_percent": {"O": 67.37, "P": 4.24, "Si": 28.38}, "method": "The learned potential PET-MAD-S 1.6 cooled 6 melts of about 98 atoms (starting temperature 4200 to 4500 K) at 92 to 99 K/ps, with its pressure corrected to DFT's, to 45% of their starting temperature, and then to 300 K in a few ps. r²SCAN+rVV10 then relaxed each glass's atoms and volume at 0 K. Springs kept the hot anions from pairing. So fast a quench leaves more disorder than a real glass has, and the composition may really crystallise or unmix. VASP then calculated the cells in r²SCAN+rVV10 at one k-point, without spin. A cell counts as relaxed if no force is over 0.15 eV/Å. A learned potential proposes how the ions follow a strain or a field, and directions in which it slides are pinned. That can leave one cell's modulus a fifth too high. The moduli are Voigt's averages, an upper bound. Neighbours are counted within 1.32 times the cation's usual distance to its three nearest anions, and their means are over the cations. The mean bond length averages each kind of bond's median. The formation energy is from the elements' crystals and molecules, whose runs had their own cutoff and k-meshes, with no correction. The electrons' responses are plain r²SCAN's. The spectrum is of independent electrons on a finer mesh, with the empty bands raised by HSE06's shift. Tauc's line is fitted where α is 30,000 to 200,000 per cm, and no gap is given where it ends well below the cells' lowest transitions. The index is at 633 nm, from ε∞ in a finite field, with that spectrum's dispersion.", "check_against_measurements": {"summary": "Against measurements on dense films and bulk glasses of oxides and oxynitrides, this method's mean error, and its root-mean-square error in a change, were: density 1% low and 5% (45 cases); Young's modulus 18% low and 21% (29 cases); index 1% high and 3% (34 cases); dielectric constant κ 3% low and 37% (76 cases); Tauc gap 13% low and 23% (31 cases, and 1 with no value). Over amorphous materials of all sorts, they were 1% high and 2% for 50 bond lengths, and 1% high and 13% for 53 coordination numbers. No formation energy or thermal conductivity was compared.", "properties": {"density": {"bar": "met", "least_change_taken_as_resolved": "12%"}, "Young's modulus": {"bar": "missed, with an error in a change of 21% (23% among films), against a bar of 11% and 64% for predicting no change", "least_change_taken_as_resolved": "26%"}, "refractive index": {"bar": "missed, with an error in a change of 4.1% among films, against a bar of 3.5% and 19% for predicting no change", "least_change_taken_as_resolved": "7%"}, "dielectric constant κ": {"bar": "missed, with an error in a change of 37% (45% among films), against a bar of 15% and 90% for predicting no change", "least_change_taken_as_resolved": "57%"}, "Tauc gap": {"bar": "missed, with an error in a change of 23%, against a bar of 9% and 39% for predicting no change", "least_change_taken_as_resolved": "26%"}, "mean bond length": {"bar": "missed, with an error in a change of 2.7% among films, against a bar of 2% and 22% for predicting no change", "least_change_taken_as_resolved": "4%"}, "mean coordination number": {"bar": "missed, with an error in a change of 13% (15% among films), against a bar of 10% and 69% for predicting no change", "least_change_taken_as_resolved": "17%"}}}, "density_g_per_cm3": {"mean": 2.222, "standard_error": 0.064, "cells": 6}, "youngs_modulus_gpa": {"mean": 61.302, "standard_error": 3.928, "cells": 6}, "refractive_index": {"mean": 1.477, "standard_error": 0.013, "cells": 4}, "static_dielectric_constant": {"mean": 3.94, "standard_error": 0.106, "cells": 4}, "tauc_gap_ev": {"mean": 7.914, "standard_error": 0.109, "cells": 4}, "mean_coordination": {"mean": 4.026, "standard_error": 0.005, "cells": 6}, "mean_bond_length_angstrom": {"mean": 1.612, "standard_error": 0.001, "cells": 6}, "formation_energy_ev_per_atom": {"mean": -2.857, "standard_error": 0.011, "cells": 6}, "reuss_lower_bound_on_youngs_modulus_gpa": 53.968, "neighbours": {"O": {"P": {"number": 0.242, "median_distance_angstrom": 1.557}, "Si": {"number": 1.71, "median_distance_angstrom": 1.62}}, "P": {"O": {"number": 4.0, "median_distance_angstrom": 1.557}}, "Si": {"O": {"number": 4.03, "median_distance_angstrom": 1.62}}}, "spectrum": {"note": "Near and below the gap it includes the defect states that so fast a quench leaves.", "photon_energy_ev": [6.9, 7.4, 7.9, 8.4, 8.9, 9.4, 9.9, 10.4, 10.9], "epsilon_2": [0.01, 0.026, 0.043, 0.086, 0.19, 0.417, 0.72, 1.117, 1.422]}, "notes_on_the_results": {"remarks": ["HSE06's highest filled and lowest empty levels at Γ, which may be a defect's, lie 6.50, 6.32, 6.22, 4.58 eV apart in the cells. It puts the six levels on each side of the gap 1.15 eV further apart, on average, than r²SCAN does.", "Tauc's line is fitted to the cells' mean r²SCAN spectrum of independent electrons, raised by that much, where α is 30,000 to 200,000 cm⁻¹. α first reaches 10,000 cm⁻¹ at 7.90 eV and 100,000 cm⁻¹ at 9.35 eV.", "The cells' own indices are 1.485, 1.504, 1.478, 1.440, and those cells' mean density is 2.290 g/cm³."]}, "run_times": ["melt and quench on the learned potential PET-MAD-S 1.6 (with VASP's single points, to correct its pressure), 5 runs (98 atoms): 4,792 to 5,296 s each on 4 vCPUs (AMD EPYC).", "r²SCAN+rVV10 relaxation in VASP, 6 runs (98 atoms): 264 to 710 s each on 16 vCPUs (AMD EPYC, Intel Xeon).", "r²SCAN response to a field in VASP, 4 runs (98 atoms): 665 to 1,193 s each on 16 vCPUs (AMD EPYC, Intel Xeon).", "r²SCAN response to a field in VASP (again, by damped steps, as the Born charges had missed their sum rule), 2 runs (98 atoms): 2,846 to 2,872 s each on 16 vCPUs (AMD EPYC).", "r²SCAN+rVV10 force constants in VASP, 4 runs (98 atoms): 394 to 978 s each on 16 vCPUs (AMD EPYC, Intel Xeon).", "r²SCAN+rVV10 elastic constants in VASP, 6 runs (98 atoms): 728 to 1,284 s each on 16 vCPUs (AMD EPYC, Intel Xeon).", "HSE06 levels in VASP, 4 runs (98 atoms): 125 to 171 s each on 16 vCPUs (AMD EPYC, Intel Xeon).", "r²SCAN optical spectrum in VASP, 4 runs (98 atoms): 381 to 1,085 s each on 16 vCPUs (AMD EPYC).", "melt and quench on the learned potential PET-MAD-S 1.6 (98 atoms): 2,750 s on 4 vCPUs (Intel Xeon)."]}